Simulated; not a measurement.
{"formula": "ZnGa2O4", "space_group": "Fd-3m", "property": "point defect", "of": {"defect": "Al on Zn's site"}, "method": {"name": "r²SCAN supercell at one k-point, searched from several starting structures in PBEsol, relaxed in VASP, given its energies by single points in our DFT code, corrected for its size, and set against HSE06's band edges", "program": "VASP 6.6.1 for the supercells' structures, with our DFT code for their energies, our DFT code for the band edges and the permittivity, and pydefect 0.10.1 for the correction", "known_error": "Twenty donors' levels were 0.15 eV from measured ones on average, but the seven deeper than 0.1 eV were 0.4 off and the worst 1.4; formation energies were 0.5 eV off for Schottky and Frenkel pairs, nearly all in halides, and a like calculation of neutral oxygen vacancies was 0.8 eV off. All those tests but the oxygen vacancies' had VASP's energies for the supercells, and not our DFT code's. The cells weren't relaxed again in our DFT code, which would usually change the energies only slightly."}, "notes": ["Charges from +1 to −1 were calculated, in a supercell of 84 atoms whose images lie 10.2 Å apart. There, at one mean-value k-point, away from Γ, VASP relaxed seven defect structures with PBEsol, and then, with r²SCAN, the best at each charge that the defect held. A relaxation stops, often at its first step in the second functional, once it is predicted to gain under 4 meV more in the first or 8 meV in the second, and that gain is counted. One that runs out of steps may have up to 50 meV left. The size correction (after Kumagai and Oba) uses a static permittivity of 10.5.", "The remaining notes are on the crystal's structure and ground state.", "The gap in r²SCAN is typically 20 to 30% too narrow, by our tests."], "caution": "Some of these results are doubtful; see the notes after them.", "values": {"host_band_gap_eV": 4.4, "stable_charges": [1, 0], "further_charges_may_be_stable": true, "transition_levels": [{"charges": "+1/0", "above_valence_band_eV": 4.37, "below_conduction_band_eV": 0.03, "kind": "shallow donor"}], "formation_energy_with_fermi_level_at_valence_band_top_eV": {"+1": -3.35, "0": 1.01}, "formation_energy_with_fermi_level_in_mid_gap_eV": -1.15, "growth_for_these_energies": {"favours_the_defect": "most", "chemical_potentials_from_elements_at_0_K_eV": {"Al": -3.27, "Zn": -0.29}, "in_equilibrium_with": ["solid Ga₂O₃ from the Materials Project", "solid GaO from our own calculations", "solid ZnAl₂O₄ from the Materials Project"]}}, "structure": {"origin_choice": 2, "cell": {"a": 8.328}, "sites": [["Zn", "8a", 0.125, 0.125, 0.125], ["Ga", "16d", 0.5, 0.5, 0.5], ["O", "32e", 0.2616, 0.2616, 0.2616]], "relaxed_in": "r²SCAN", "starting_structure": "a calculated one from the Materials Project"}, "ground_state": {"method": "r²SCAN", "program": "our DFT code", "energy_above_hull_meV_per_atom": 0, "magnetic_order": "none"}, "notes_on_the_results": {"notes": ["Aligned by the mean electrostatic potential, HSE06's valence-band top lies 0.85 eV below r²SCAN's, and its conduction-band bottom 0.32 eV above r²SCAN's, whose gap is 3.23 eV with the supercell's settings. Unless it is said below, a deep level stays put while those edges move, so its depth changes by that edge's shift.", "The formation energies and levels are from single points in our DFT code with r²SCAN, at the same k-point, on the structures that VASP relaxed: the perfect cell's and the defect's at a charge of +1. The elements' energies are our DFT code's too, as the chemical potentials are. The structures, the spins, the orbitals that decide which states count and the band masses are VASP's. So are r²SCAN's own gap and band edges above.", "The level (+1/0) is shallow: no deeper state of its electron was found by a search that began in PBEsol, and a hydrogen-like model with a calculated band mass of 0.27 free-electron masses binds it by roughly 0.033 eV.", "At a charge of +1, it has 4 O at 1.82 Å, where Zn had 4 O at 1.97 Å.", "At a charge of −1 each of the search's usual starting structures that settled in PBEsol left the extra electrons in its conduction band, which lies too low, or just below it, in an orbital that reaches far from the defect. In the perfect supercell, the best of nine other k-points puts the lowest empty level 1.12 eV higher than the usual one does. So three distorted starting structures were relaxed again at that k-point, whose total energies can't be set against the usual one's. None gave a settled structure with those electrons localised below the usual k-point's conduction band. A DX centre isn't ruled out.", "O₂ is taken as no richer than at 1000 K and 1 bar, and all else is at 0 K. With the Fermi level less than 3.35 eV above the valence-band top its energy is below zero, so it would form until it had pushed the Fermi level back.", "Only the nearest neighbours are listed, so longer bonds may be left out. HSE06 often makes so wide a gap too narrow, by a few tenths of an eV or, in the widest, by over 2 eV, so levels may lie further from one edge or both than is given, and one just inside the true gap may be missed. The edges' error also passes into the formation energies of charged states, and of those with a shallow or localised carrier.", "The remaining notes are on the crystal's structure and ground state.", "Learned potentials relaxed some other structures of this formula and put them higher, and DFT didn't calculate them, so one may still be lower."]}, "run_times": {"this_property": ["Our DFT code, r²SCAN single point, 3 runs: from 5 s (14 atoms, 4×4×4 k-mesh) to 71 s (84 atoms, 1 k-point) on 4 vCPUs (Intel Xeon), summing to 2.1 min.", "Our DFT code, HSE06 single point with band energies (14 atoms, 4×4×4 k-mesh, bands at 1 k-point): 22 s on 16 vCPUs (AMD EPYC).", "Our DFT code, r²SCAN single point with band energies (14 atoms, 5×5×5 k-mesh, bands at 4 k-points): 6 s on 4 vCPUs (AMD EPYC).", "Our DFT code, r²SCAN DFPT Γ-point phonons, permittivity and Born charges with their ground state (14 atoms, 4×4×4 k-mesh, 4×4×4 k-mesh for the density and further k-points of its own for the field's response): 13 s on 16 vCPUs (AMD EPYC).", "pydefect, finite-size charge corrections, 6 runs: 2 s each on 4 vCPUs, summing to 12 s.", "Its runs, timed or not, include those on the perfect crystal, and any on an element, but not those behind its hull of competing phases."]}}